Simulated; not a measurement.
{"formula": "C3H6Br2Cu2N6", "space_group": "P2_1/m", "property": "band gap", "method": {"name": "HSE06, without phonons or spin–orbit coupling, but for the values that name the coupling", "program": "dft", "known_error": "In our tests on ten ionic halides to which it gave 4 to 6 eV, HSE06 was 1.1 to 2.6 eV narrower than the measured band gap."}, "notes": ["The remaining notes are on the crystal's structure and ground state.", "r²SCAN binds monovalent Cu in halides too weakly against divalent Cu and the metal, by 0.3 to 0.5 eV for each Cu atom in our tests against measurement. So it makes the real CuCl, CuBr and CuI unstable, and halides with less Cu too stable."], "structure": {"cell": {"a": 3.742, "b": 16.17, "c": 7.446, "beta": 99.51}, "sites": [["Cu", "4f", 0.1691, 0.0692, 0.0273], ["C", "2e", 0.1841, 0.25, 0.0767], ["C", "4f", 0.0186, 0.1803, 0.3173], ["N", "2e", 0.2871, 0.25, 0.9137], ["N", "2e", 0.96, 0.25, 0.4031], ["N", "4f", 0.0386, 0.6094, 0.6006], ["N", "4f", 0.1321, 0.1761, 0.1532], ["H", "4f", 0.0354, 0.5553, 0.6679], ["H", "4f", 0.1546, 0.6114, 0.4875], ["H", "4f", 0.3473, 0.196, 0.8571], ["Br", "4f", 0.398, 0.5559, 0.2039]], "relaxed_in": "r²SCAN+rVV10", "starting_structure": "a measured one from the Crystallography Open Database"}, "values": {"band_gap_eV": 4.07, "gap_type": "direct", "valence_top_at": "Γ", "conduction_bottom_at": "Γ", "least_direct_gap_eV": 4.07, "band_gap_with_spin_orbit_eV": 4.06}, "ground_state": {"method": "r²SCAN+rVV10", "program": "dft", "energy_above_hull_meV_per_atom": 50, "band_gap_eV": 2.72, "magnetic_order": "none"}, "notes_on_the_results": {"notes": ["The gap with spin–orbit coupling is HSE06's, less the 0.01 eV that the coupling takes from the gap in r²SCAN on this structure.", "The remaining notes are on the crystal's structure and ground state.", "Its volume ends 5% smaller than in the measured structure from which it began. The calculation leaves out thermal and zero-point expansion."]}, "run_times": {"this_property": ["HSE06 single point with band energies (38 atoms, 24 k-points, bands at 4 k-points): 26 s on 32 vCPUs (AMD EPYC).", "r²SCAN single point (38 atoms, 24 k-points): 17 s on 4 vCPUs (AMD EPYC).", "r²SCAN single point (38 atoms, 100 k-points): 17 s on 16 vCPUs (AMD EPYC).", "r²SCAN single point with band energies, 2 runs (38 atoms, 24 k-points): 11 s (bands at 11 k-points) and 21 s (bands at 75 k-points) on 16 vCPUs (AMD EPYC).", "r²SCAN+SOC single point with band energies (38 atoms, 24 k-points, with a search for the band edges over many further k-points): 25 s on 16 vCPUs (AMD EPYC).", "Together these used 35 vCPU-minutes.", "Of these, the runs added for a study of the band edges with spin–orbit coupling (methods run: r²SCAN, r²SCAN+SOC) used 21 vCPU-minutes.", "A calculation may also rest on runs that weren't added for it."]}}